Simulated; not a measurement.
{"formula": "CaSi6N8", "space_group": "Imm2", "property": "electric field gradients and quadrupole couplings", "method": {"name": "r²SCAN", "program": "dft", "known_error": "In our tests on 74 crystals, 83 quadrupole couplings of various elements lay typically 10% from the measured ones, and within 25% four times in five, though small ones can be far off."}, "notes": ["The gradients are for atoms at rest. Vzz is the tensor's principal value of largest size. A coupling is the size of eQVzz/h, for the isotope's tabulated quadrupole moment Q (Stone, IAEA, INDC(NDS)-0833, 2021). A site's number counts its element's sites in the structure's order.", "The remaining notes are on the crystal's structure and ground state.", "The gap in r²SCAN is typically 20 to 30% too narrow, by our tests."], "structure": {"cell": {"a": 7.905, "b": 9.228, "c": 4.811}, "sites": [["Ca", "2a", 0, 0, 0], ["Si", "4d", 0, 0.3723, 0.4397], ["Si", "8e", 0.2025, 0.3386, 0.9307], ["N", "4c", 0.2112, 0, 0.3553], ["N", "4d", 0, 0.3154, 0.7854], ["N", "8e", 0.1803, 0.3016, 0.2839]], "relaxed_in": "r²SCAN", "starting_structure": "a guess, made by putting other elements into another crystal's structure, and relaxing or resizing it with learned potentials"}, "values": {"sites": {"Ca": {"Vzz_1e21_V_per_m2": 4.37, "asymmetry": 0.08, "isotope": "43Ca", "quadrupole_coupling_size_MHz": 4.32, "highest_NQR_line_MHz": 0.924}, "Si1": {"Vzz_1e21_V_per_m2": -2.54, "asymmetry": 0.05}, "Si2": {"Vzz_1e21_V_per_m2": -3.52, "asymmetry": 0.24}, "N1": {"Vzz_1e21_V_per_m2": 1.9, "asymmetry": 0.43, "Vzz_axis": "along b", "isotope": "14N", "quadrupole_coupling_size_MHz": 0.939, "highest_NQR_line_MHz": 0.805}, "N2": {"Vzz_1e21_V_per_m2": -3.01, "asymmetry": 0.09, "Vzz_axis": "at 84° to its shortest bond (to Si)", "isotope": "14N", "quadrupole_coupling_size_MHz": 1.49, "highest_NQR_line_MHz": 1.15}, "N3": {"Vzz_1e21_V_per_m2": -3.67, "asymmetry": 0.11, "Vzz_axis": "at 82° to its shortest bond (to Si)", "isotope": "14N", "quadrupole_coupling_size_MHz": 1.81, "highest_NQR_line_MHz": 1.41}}}, "ground_state": {"method": "r²SCAN", "program": "dft", "energy_above_hull_meV_per_atom": 43, "magnetic_order": "none"}, "notes_on_the_results": {"notes": ["By Löwdin's projections, N1's p orbital along the axis of Vzz holds 1.43 electrons, and the two across it 1.59 each on average; N2's p orbital along the axis of Vzz holds 1.66 electrons, and the two across it 1.47 each on average; N3's p orbital along the axis of Vzz holds 1.68 electrons, and the two across it 1.47 each on average. These counts move charge from anions to cations, so they compare only between sites with like neighbours, and to about 0.03 electron. In our tests such counts followed large changes of a gradient, but not always those of about 10%."]}, "run_times": {"this_property": ["r²SCAN single point with electric field gradients (15 atoms, 256 k-points): 12 s on 4 vCPUs (AMD EPYC).", "r²SCAN single point (15 atoms, 256 k-points): 16 s on 4 vCPUs (AMD EPYC).", "Together these used 1.9 vCPU-minutes."]}}